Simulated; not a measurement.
{"formula": "Bi2Sn2O7", "space_group": "Fd-3m", "property": "relaxed structure and formation energy", "method": {"name": "r²SCAN", "program": "dft", "known_error": "On oxides and halides in our tests, it missed measured formation enthalpies by 0.07 eV per atom and volumes by 1% on average. Its competing phases and elements may have used one too. Put on one zero, their energies agreed within 0.13 meV per atom in nine of ten, but about one magnetic run in fifty ended in another state."}, "notes": ["A learned potential took the relaxation's first steps, and DFT finished it. No distortion of lower symmetry was looked for, except any that an order of spins or orbitals brings, so the crystal may be unstable against one.", "The values with spin–orbit coupling rest on a further run, with no atom moved. All the others leave it out. In our tests on four compounds of Pb, formation energies lay 0.12 eV per atom below measured enthalpies on average without the coupling, and 0.03 below with it.", "The hull is built from a list of measured and predicted phases of these elements, in the same method. Most of those were relaxed by a learned potential and then loosely by DFT, which in a few left the potential's cell as it was.", "Without spin–orbit coupling, which lowers free atoms of Tl, Pb, Bi and Po, the cohesive energy is too high.", "A label such as O1 counts that element's sites, in the structure's order.", "The formation energy is relative to rhombohedral Bi, grey Sn and O₂ molecules.", "A real form can lie above another if it is made at high pressure or temperature. DFT can also misrank two forms, as r²SCAN puts rutile above anatase, and hcp Co above bcc.", "With spin–orbit coupling a gap in r²SCAN is usually too narrow, so it needn't be nearer the real one than the gap without."], "values": {"formation_energy_eV_per_atom": -1.611, "energy_above_hull_meV_per_atom": 22, "cohesive_energy_eV_per_atom": 4.43, "band_gap_eV": 3.14, "gap_is_direct": false, "least_direct_gap_eV": 3.47, "density_g_per_cm3": 8.5, "volume_Å3_per_atom": 13.63, "magnetic_order": "none", "formation_energy_with_spin_orbit_eV_per_atom": -1.511, "band_gap_with_spin_orbit_eV": 2.69, "least_direct_gap_with_spin_orbit_eV": 2.96, "dimensions_of_bonding": 3, "is_polar": false, "nearest_neighbours_Å": {"Sn–O": 2.07, "Bi–O": 2.3}, "neighbours": {"Bi": "8 O (2 at 2.30 and 6 at 2.60 Å, the nearest two 180° apart)", "Sn": "6 O at 2.07 Å [SnO₆ octahedron, angles 83 to 97°]", "O1": "4 Bi at 2.30 Å", "O2": "2 Sn at 2.07 Å (131° apart) and 2 Bi at 2.60 Å"}, "shortest_distances_of_other_pairs_Å": {"Bi–Bi": 3.76, "Bi–Sn": 3.76, "Sn–Sn": 3.76}, "lowest_mixture_of_other_formulas": [{"formula": "SnO2", "space_group": "P4_2/mnm", "share_of_atoms": 0.545, "formation_energy_eV_per_atom": -1.869, "structure_is_from": "the Materials Project"}, {"formula": "Bi2O3", "space_group": "P2_1/c", "share_of_atoms": 0.455, "formation_energy_eV_per_atom": -1.284, "structure_is_from": "the Materials Project"}], "energy_above_that_mixture_meV_per_atom": -8}, "measured": ["Measured on Bi2Sn2O7 (phase not stated): optical gap 2.75 eV (Tauc plot, hydrothermal powder, UV-vis diffuse reflectance)."], "structure": {"origin_choice": 2, "cell": {"a": 10.625}, "sites": [["Bi", "16c", 0, 0, 0], ["Sn", "16d", 0.5, 0.5, 0.5], ["O", "8a", 0.125, 0.125, 0.125], ["O", "48f", 0.4191, 0.125, 0.125]], "relaxed_in": "r²SCAN", "before_relaxation": {"source": "a calculated one from the Materials Project", "space_group": "Fd-3m", "origin_choice": 2, "cell": {"a": 10.622}, "sites": [["Bi", "16c", 0, 0, 0], ["Sn", "16d", 0.5, 0.5, 0.5], ["O", "8a", 0.125, 0.125, 0.125], ["O", "48f", 0.4185, 0.125, 0.125]]}}, "notes_on_the_results": {"notes": ["Through its 8 O, Bi shares edges with 6 Bi and 6 Sn. Through its 6 O, Sn shares edges with 6 Bi, and corners with 6 Sn (Sn–O–Sn 131°).", "The crystal lies 22 meV per atom above another structure of this formula, one from OQMD in space group Cc. That structure has a formation energy of −1.634 eV per atom and 14.0 Å³ per atom, and is listed with 44 atoms in its primitive cell. On its own mesh of k-points, that structure's gap is 3.1 eV in r²SCAN.", "The relaxed crystal is itself among the listed phases, one from the Materials Project, and the Materials Project or the COD lists a sample in its space group.", "No moments survive from a start with parallel spins.", "The band gap is indirect, from X to Γ. The least direct gap lies at a point near k = (0.89, 0, 0). Here k is in the reciprocal axes of the conventional cell.", "Without spin–orbit coupling, a wide gap in r²SCAN of an oxide of Bi is typically within about 10% of the measured edge of absorption."]}, "run_times": {"relaxation_and_ground_state": ["r²SCAN single point, 3 runs (22 atoms): from 6 s (3×3×3 k-mesh) to 25 s (5×5×5 k-mesh) on 4 vCPUs (Intel Xeon), summing to 39 s.", "r²SCAN relaxation (22 atoms, 3×3×3 k-mesh, 5 steps): 6 s on 4 vCPUs (AMD EPYC 9R05).", "r²SCAN single point with band energies, 3 runs (22 atoms, 3×3×3 k-mesh): from 8 s (bands at 6 k-points) to 10 s (bands at 5 k-points) on 4 vCPUs (Intel Xeon), summing to 28 s.", "r²SCAN+SOC single point with band energies (22 atoms, 3×3×3 k-mesh, bands at 7 k-points): 15 s on 4 vCPUs (Intel Xeon 6975P-C).", "r²SCAN+SOC single point with band energies (22 atoms, 3×3×3 k-mesh, with a search for the band edges over many further k-points): 6 s on 16 vCPUs (AMD EPYC).", "Together these used 7.5 vCPU-minutes."]}}